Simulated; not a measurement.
{"formula": "Ba3NbV2O9", "space_group": "Cm", "property": "magnetic ground state among collinear orders", "method": {"name": "r²SCAN+U (U = 1 eV on V)", "program": "dft", "known_error": "On oxides and halides with a U in our tests, it told rightly whether a magnet has a net moment or is an antiferromagnet in 158 of 184, missed measured ordered moments by 0.3 μB on average, and gave an order to 10 of 11 that really have none. Its competing phases and elements may have used any of our builds. Put on one zero, their energies agreed within 0.13 meV per atom in nine of ten, but about one magnetic run in fifty ended in another state."}, "notes": ["The moments are spins alone, and a site's is that within a sphere whose radius is about 0.4 of its atom's shortest bond.", "A label such as V1 counts that element's sites, in the structure's order.", "In our tests on oxides, the gap in r²SCAN with a U missed measured ones by 0.5 eV on average, and was about as often too wide as too narrow.", "With a U, an order of the d orbitals can distort a crystal far more than it really does."], "caution": "Some of these results are doubtful; see the notes after them.", "structure": {"cell": {"a": 9.846, "b": 5.679, "c": 6.965, "beta": 90.03}, "sites": [["Ba", "2a", 0, 0, 0], ["Ba", "2a", 0.3323, 0, 0.6701], ["Ba", "2a", 0.666, 0, 0.3326], ["Nb", "2a", 0.0001, 0, 0.4997], ["V", "2a", 0.3301, 0, 0.1598], ["V", "2a", 0.6666, 0, 0.8482], ["O", "2a", 0.1611, 0, 0.335], ["O", "2a", 0.5113, 0, 0.9872], ["O", "2a", 0.8266, 0, 0.6682], ["O", "4b", 0.0808, 0.2469, 0.6667], ["O", "4b", 0.2522, 0.2521, 0.9991], ["O", "4b", 0.4151, 0.2494, 0.334]], "relaxed_in": "r²SCAN+U (U = 1 eV on V)", "starting_structure": "a calculated one from the Alexandria database"}, "values": {"magnetic_order": "antiferromagnetic", "kind_of_order_is_decided_in_this_method": false, "net_moment_μB_per_formula_unit": 0.0, "site_moments_μB": {"V1": [1.43, -1.43], "V2": [0.8, -0.8], "O2": [0.03, -0.03]}, "list_of_orders_from_another_structure_or_filling": [{"order": "parallel spins", "energy_meV_per_magnetic_atom": 0}, {"order": "spins opposed in none of the V–V pairs at 3.91 Å, none at 3.93 Å, all at 5.82 Å and none at 6.89 Å", "energy_meV_per_magnetic_atom": 0.3}, {"order": "spins opposed in none of the V–V pairs at 3.91 Å, all at 3.93 Å, 1/3 at 5.82 Å and all at 6.89 Å", "energy_meV_per_magnetic_atom": 3.2}, {"order": "spins opposed in none of the V–V pairs at 3.91 Å, all at 3.93 Å, 2/3 at 5.82 Å and all at 6.89 Å", "energy_meV_per_magnetic_atom": 3.3}, {"order": "the ground state's order (spins opposed in half of the V–V pairs at 3.91 Å, none at 3.93 Å, 1/3 at 5.82 Å and all at 6.89 Å)", "energy_meV_per_magnetic_atom": 9.5}, {"order": "spins opposed in all of the V–V pairs at 3.91 Å, all at 3.93 Å, all at 5.82 Å and all at 6.89 Å", "energy_meV_per_magnetic_atom": 111}]}, "ground_state": {"method": "r²SCAN+U", "program": "dft", "energy_above_hull_meV_per_atom": 19}, "notes_on_the_results": {"notes": ["The lowest orders lie so close that the rougher and the final runs rank them differently, so the kind of order isn't decided.", "By their coarse meshes of k-points, the list's energies can be several meV off.", "The runs in the list of orders had another structure, spin state or filling of the orbitals than the ground state, so their energies don't measure the coupling of its spins.", "The crystal's relaxation began in space group P-3m1 with 15 atoms in the primitive cell, and didn't keep that symmetry.", "The lowest calculated mixture of competing phases rests on the fitted energy of V, with which that metal's compounds are usually off by 0.1 eV for each of its atoms, and seldom by over 0.3. Alloys and other metal-rich compounds of V are left out in r²SCAN+U, and one of them might lower the mixture.", "Spins are parallel out to 3.92 Å, and opposed in all of the V1–V2 pairs at 3.96 Å and in 2/3 of the V1–V1 pairs at 5.68 Å. The spins form alternating (012) layers, 1.5 Å apart. The pairs that O bridges at over 140° are V–O–V at 3.92 Å (177°), all parallel; and V–O–V at 3.96 Å (178°), all opposed.", "This is the lowest state found from 13 collinear starts. The list's distances and energies, per V, are from rougher runs with fewer k-points, on the structure to which parallel spins first relaxed. With the two compared states relaxed and with the full k-points, this state lies 1.0 meV per V below parallel spins. The list leaves out further states, from +10.8 up. In the list, the states at 0, +0.3, +3.2, +3.3 and +111 are metals.", "This order ends lower than in the list, after a relaxation that shifts atoms by up to 0.08 Å.", "Parallel spins gain 35 meV per V by a distortion that changes the crystal's symmetry, to which an opposed order led, and the comparison allows for that.", "The electrons with a U may settle in several states, and this is the lowest that a search found in this cell. The orbitals with a U have less symmetry than the starting structure, and the atoms were free to follow. A run that starts from free atoms' orbitals, with high parallel spins, ends instead in a metal. That lies 12 meV per atom above the lowest state that a search of the orbitals finds, with both on a starting guess that a learned potential had relaxed and DFT hadn't."]}}